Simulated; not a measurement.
{"property": "how strain changes a hop's barrier", "host": "rutile GeO2", "formula": "GeO2", "defect": "Ta on a site of Ge paired with a vacancy of Ge", "symbol": "Ta_Ge–v_Ge", "method": "Plane-wave PAW DFT, in a supercell of 144 sites with one k-point away from Γ, Gaussian smearing of 0.01 eV and no symmetry, at 0 K and without vibrations, dispersion or spin–orbit coupling. The starts are the lowest form and the highest saddle of the lowest path for long-range travel that a search with elastic bands had found in r²SCAN, without strain and with an older build. That path keeps the vacancy within 5.2 Å of the guest. r²SCAN relaxed the atoms to 0.005 eV/Å without strain, and to 0.01 at each strain of the series. The saddle, to twice those forces, came from a minimum-mode search that tested its curvature and order once but not its ends, and was mostly followed by relaxations across that mode and our own Newton steps along it. HSE06 and PBEsol each moved the atoms again, without strain. Each method has its own lattice and elastic constants, and its cutoff's middle is 570 eV in r²SCAN, 510 eV in HSE06 and 510 eV in PBEsol. Each relaxed cell was searched for lower electronic states. A strained one starts from the unstrained structure and magnetic order, so another form may come lower under strain. Dipoles come from the stress less the perfect supercell's, averaged over the defect's own symmetry. Charged formation energies have Kumagai and Oba's correction, with r²SCAN's static permittivity and its slope in the strain. Their dipoles take the band edge's own slope, in place of the program's estimated offset. A barrier is a plain difference of energies.", "known_error": "This kind missed its check against measurements. The main methods missed five measured migration volumes, all small, by 93% of their mean size on average. Only one was in a host with a gap, germanium, where r²SCAN has the right sign but over twice the size. No saddle's anisotropy was checked. A migration volume can depend on the supercell's size, mostly in oxides and Ge. In r²SCAN a larger supercell changed 13 of 77 migration volumes by over 10% and 0.5 Å³, with a median of 19% among those. Ten of them were among the 32 in oxides, and two among the five in Ge.", "definitions": "Strain and stress are positive in tension. The conventional cell's a lies along x and its b in the plane of x and y, and tensors are listed as xx, yy, zz, yz, xz and xy. The elastic dipole is minus the formation energy's slope in the strain, with the atoms' chemical potentials fixed. The relaxation volume is that energy's slope in the pressure, where 1 Å³ is 6.24 meV/GPa. It's the crystal's change of volume at a fixed number of sites. An atom's listed neighbours are only its nearest, and may leave out bonds that are over about a tenth longer. So these volumes and the series leave out the new site that a vacancy's atom may take elsewhere, which its formation volume and enthalpy would include. A charged defect's values depend on where its electrons go, and have the Fermi level tied to the valence band's top unless they name the conduction band. Where a strain splits either edge, dipoles and slopes take its mean. The barrier is the saddle's energy over the lowest form's, which needn't lie beside it, and leaves out the defect's formation. The migration dipole is the saddle's less the mean over the lowest form's orientations, and a positive migration volume means that pressure raises the barrier. Under biaxial strain the crystal is a film on the named plane with a free face, and under uniaxial stress a bar along the named direction with free sides, both by linear elasticity. Slopes are for the printed orientation under each equivalent plane or direction. The series takes at each sign the one that lowers the energy most, as if the defect could turn, and does so for the form and the saddle separately, so it gives the easiest copy of this hop, which needn't be enough for long-range travel. The barrier's slopes hold only while a strain splits the lowest form's orientations by less than kT.", "notes": ["This charge needn't be the stable one at a given Fermi level.", "The series changes the barrier by more than the margin at which the search met another saddle on this path and another path's top. No such rival was strained, so at the larger strains this needn't be the barrier to travel.", "Without strain, one such path runs only along one line, or any equivalent one, and the search found none as low that spreads further."], "host_crystal": {"space_group": "P4_2/mnm", "a_b_c_Å": {"r²SCAN": [4.412, 4.412, 2.87], "HSE06": [4.408, 4.408, 2.861], "PBEsol": [4.428, 4.428, 2.884]}, "volume_per_atom_Å3": {"r²SCAN": 9.31, "HSE06": 9.27, "PBEsol": 9.42}, "bulk_modulus_GPa": {"r²SCAN": 241, "HSE06": 244, "PBEsol": 220}, "elastic_constants_in_r²SCAN_GPa": {"C11": 324, "C12": 181, "C13": 177, "C33": 581, "C44": 157, "C66": 259}, "band_gap_eV": {"r²SCAN": 2.5, "HSE06": 3.85, "PBEsol": 1.58}, "gap_under_pressure_meV_per_GPa": {"r²SCAN": 51.4, "HSE06": 52.8, "PBEsol": 51.4}}, "lowest_form": {"charge": -3, "net_spin_μB": 0, "structure_in_r²SCAN": {"point_group_within_0.1_Å": "mm2", "in_words": "One Ta has 2 O at 1.81 Å and 4 O at 2.00 to 2.12 Å, and lies 0.28 Å from a site of Ge, which in the perfect crystal has 6 neighbours at a mean 1.89 Å. A site of Ge, which in the perfect crystal has 6 neighbours at a mean 1.89 Å, is empty, with 6 O at 1.98 to 2.02 Å from its middle.", "nearest_atoms_Å": ["Ta 0.00 0.00 -1.29", "O -0.99 0.99 -0.16", "O 0.99 -0.99 -0.16", "O 0.91 -0.91 2.79", "O -0.91 0.91 2.79", "O -1.40 -1.40 -1.55", "O 1.40 1.40 -1.55", "O -1.42 -1.42 1.27", "O 1.42 1.42 1.27", "O -0.87 0.87 -3.02", "O 0.87 -0.87 -3.02"]}, "Bader_charges_and_volumes_in_r²SCAN": "Ta +3.00 e and 8.9 Å³; the perfect host's Ge +2.61 e and 5.9 Å³; the perfect host's O -1.31 e and 11.0 Å³", "elastic_dipole_eV": {"r²SCAN": [24.3, 24.3, 12.2, 0.0, 0.0, 1.3], "HSE06": [25.1, 25.1, 13.3, 0.0, 0.0, 1.3], "PBEsol": [21.9, 21.9, 10.7, 0.0, 0.0, 1.3]}, "relaxation_volume_Å3": {"r²SCAN": 14.9, "HSE06": 15.3, "PBEsol": 14.7}, "relaxation_volume_with_the_Fermi_level_at_the_conduction_band_Å3": {"r²SCAN": -9.8, "HSE06": -10.0, "PBEsol": -10.0}}, "saddle": {"charge": -3, "net_spin_μB": 0, "structure_in_r²SCAN": {"point_group_within_0.1_Å": "1", "in_words": "One Ta has 6 O at 1.80 to 2.12 Å, and lies 0.18 Å from a site of Ge, which in the perfect crystal has 6 neighbours at a mean 1.89 Å. One Ge lies between the sites, with 3 O at 1.66 to 1.79 Å and 1 O at 1.96 Å. A site of Ge, which in the perfect crystal has 6 neighbours at a mean 1.89 Å, is empty, with 6 O at 1.91 to 2.06 Å from its middle. A site of Ge, which in the perfect crystal has 6 neighbours at a mean 1.89 Å, is empty, with 6 O at 1.91 to 2.04 Å from its middle.", "nearest_atoms_Å": ["Ta -1.13 -0.56 -1.55", "Ge 0.97 -0.35 0.54", "O 0.19 0.81 1.44", "O -0.02 -1.59 -0.24", "O 2.56 0.11 -0.14", "O -2.05 0.31 -0.26", "O 0.36 0.59 -1.64", "O -1.94 0.20 -3.15", "O 2.11 2.42 -1.69", "O -0.08 -1.55 2.67", "O 1.98 -1.90 1.18", "O -1.98 0.20 2.72", "O -0.24 2.93 -0.21", "O -2.41 -2.09 -1.63", "O 2.13 2.44 1.31", "O -2.44 -2.10 1.17", "O -0.19 -1.57 -3.15"]}, "Bader_charges_and_volumes_in_r²SCAN": "Ta +3.01 e and 8.7 Å³; Ge +2.46 e and 7.0 Å³", "elastic_dipole_eV": {"r²SCAN": [37.4, 35.6, 22.6, 6.1, 3.3, -3.2], "HSE06": [38.9, 36.7, 24.2, 6.1, 3.4, -3.4], "PBEsol": [33.4, 31.9, 19.4, 5.6, 2.9, -3.1]}, "relaxation_volume_Å3": {"r²SCAN": 22.8, "HSE06": 23.5, "PBEsol": 22.3}, "relaxation_volume_with_the_Fermi_level_at_the_conduction_band_Å3": {"r²SCAN": -1.9, "HSE06": -1.8, "PBEsol": -2.4}}, "hop": {"largest_moves_between_its_ends": "Ge by (-2.2, -2.2, 1.5) Å", "barrier_eV": {"r²SCAN": 4.21, "HSE06": 4.21, "PBEsol": 3.87}, "migration_dipole_eV": {"r²SCAN": [13.1, 11.3, 10.4, 6.1, 3.3, -3.2], "HSE06": [13.9, 11.6, 11.0, 6.1, 3.4, -3.4], "PBEsol": [11.5, 10.1, 8.7, 5.6, 2.9, -3.1]}, "migration_volume_Å3": {"r²SCAN": 7.9, "HSE06": 8.2, "PBEsol": 7.6}, "slopes_of_the_barrier": {"meV_per_%_of_biaxial_strain": {"(0 0 1)": {"r²SCAN": -180, "HSE06": -188, "PBEsol": -162}}, "meV_per_%_of_strain_under_uniaxial_stress": {"[1 0 0]": {"r²SCAN": -61, "HSE06": -68, "PBEsol": -51}, "[0 1 0]": {"r²SCAN": -34, "HSE06": -36, "PBEsol": -29}}}, "classical_rates_with_an_assumed_prefactor_of_1e13_per_s": {"at_400_°C": {"log10_of_hops_per_s": {"r²SCAN": -18.5, "HSE06": -18.5, "PBEsol": -16.0}, "factor_at_1_GPa_of_pressure": {"r²SCAN": 0.43, "HSE06": 0.41, "PBEsol": 0.44}, "range_of_the_methods_in_decades": 2.5}}}, "agreement_of_the_methods": "Each of the defect's volumes and slopes has 3 methods. Of the 8 that aren't close to zero, they agree on every sign, and their range is a median 11% of the largest size.", "series_in_r²SCAN": {"hydrostatic_pressure": {"volume_change_%": [-1.5, 0.0, 1.5], "pressure_GPa": [3.79, 0.0, -3.44], "lowest_form": {"mean_distance_from_Ta_to_its_4_nearest_O_Å": [1.894, 1.903, 1.911], "mean_distance_from_an_empty_site_of_Ge_to_its_neighbours_Å": [1.979, 2.001, 2.023]}, "saddle": {"mean_distance_from_Ta_to_its_5_nearest_O_Å": [1.923, 1.929, 1.935], "mean_distance_from_an_empty_site_of_Ge_to_its_neighbours_less_any_that_has_left_its_site_Å": [1.966, 1.985, 2.002]}, "barrier_eV": [4.38, 4.205, 4.023]}, "biaxial_strain_on_(0 0 1)": {"strain_%": [-2.0, -1.0, 0.0, 1.0, 2.0], "stress_GPa": [-8.91, -4.21, 0.0, 3.72, 6.98], "volume_change_per_unit_strain": 1.39, "lowest_form": {"mean_distance_from_Ta_to_its_4_nearest_O_Å": [1.882, 1.892, 1.903, 1.913, 1.924], "mean_distance_from_an_empty_site_of_Ge_to_its_neighbours_Å": [1.964, 1.983, 2.001, 2.017, 2.033]}, "saddle": {"mean_distance_from_Ta_to_its_5_nearest_O_Å": [1.918, 1.924, 1.929, 1.935, 1.94], "mean_distance_from_an_empty_site_of_Ge_to_its_neighbours_less_any_that_has_left_its_site_Å": [1.957, 1.971, 1.985, 1.997, 2.009]}, "barrier_eV": [4.517, 4.374, 4.205, 4.014, 3.801]}, "uniaxial_stress_along_[1 0 0]_unless_another_is_named": {"strain_%": [-1.0, 0.0, 1.0], "stress_GPa": [-2.09, 0.0, 2.06], "volume_change_per_unit_strain": 0.37, "lowest_form": {"mean_distance_from_Ta_to_its_4_nearest_O_Å": [1.9, 1.903, 1.905], "mean_distance_from_an_empty_site_of_Ge_to_its_neighbours_Å": [1.997, 2.001, 2.006]}, "saddle": {"direction": ["[0 1 0]", null, "[1 0 0]"], "mean_distance_from_Ta_to_its_5_nearest_O_Å": [1.929, 1.929, 1.932], "mean_distance_from_an_empty_site_of_Ge_to_its_neighbours_less_any_that_has_left_its_site_Å": [1.982, 1.985, 1.989]}, "barrier_eV": [4.247, 4.205, 4.148]}}, "run_times": ["r²SCAN relaxation and search for lower states of the perfect supercell, in the DFT code (144 atoms): 155 s on 8 vCPUs (Intel Xeon).", "r²SCAN relaxation and search for lower states, in the DFT code (143 atoms): 178 s on 8 vCPUs (AMD EPYC 9755).", "r²SCAN relaxations and searches for lower states under strain of the perfect supercell, in the DFT code, 4 runs (144 atoms): 183 to 333 s each on 8 vCPUs (AMD EPYC).", "r²SCAN relaxations and searches for lower states under strain, in the DFT code (143 atoms): 1,379 s on 8 vCPUs (AMD EPYC 9755).", "r²SCAN saddle search and search for lower states, in the DFT code (143 atoms): 807 s on 8 vCPUs (AMD EPYC 9755).", "r²SCAN saddle searches and searches for lower states under strain, in the DFT code (143 atoms): 1,609 s on 8 vCPUs (AMD EPYC 9755).", "HSE06 relaxation and search for lower states of the perfect supercell, in the DFT code (144 atoms): 21 s on one H200.", "HSE06 relaxation and search for lower states, in the DFT code (143 atoms): 27 s on one H100.", "HSE06 saddle search and search for lower states, in the DFT code (143 atoms): 30 s on one H100.", "PBEsol relaxation and search for lower states of the perfect supercell, in the DFT code (144 atoms): 51 s on 8 vCPUs (AMD EPYC).", "PBEsol relaxation and search for lower states, in the DFT code (143 atoms): 112 s on 8 vCPUs (AMD EPYC 9755).", "PBEsol saddle search and search for lower states, in the DFT code (143 atoms): 115 s on 8 vCPUs (AMD EPYC 9755)."]}